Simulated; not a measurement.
{"formula": "MgCl2", "space_group": "R-3m", "property": "band gap", "method": {"name": "HSE06, without phonons or spin–orbit coupling, but for the values that name the coupling", "program": "dft"}, "structure": {"cell": {"a": 3.624, "c": 17.513}, "sites": [["Mg", "3a", 0, 0, 0], ["Cl", "6c", 0, 0, 0.2553]], "relaxed_in": "r²SCAN+rVV10", "starting_structure": "a calculated one from the Materials Project"}, "values": {"band_gap_eV": 6.97, "gap_type": "direct", "valence_top_at": "Γ", "conduction_bottom_at": "Γ", "least_direct_gap_eV": 6.97, "band_gap_with_spin_orbit_eV": 6.96}, "measured": ["Measured: band gap 9.2 eV.", "Measured: band gap 7.5 eV (estimated from Cl K X-ray emission and absorption spectra)."], "ground_state": {"method": "r²SCAN+rVV10", "program": "dft", "energy_above_hull_meV_per_atom": 0, "band_gap_eV": 6.35, "magnetic_order": "none"}, "notes_on_the_results": {"notes": ["The gap with spin–orbit coupling is HSE06's, less the 0.01 eV that the coupling takes from the gap in r²SCAN on this structure."], "on_the_method": {"known_error": "In our tests on 19 halides to which it gave over 6 eV, HSE06 was 2 eV narrower than the measured gap on average."}}, "run_times": {"this_property": ["HSE06 single point with band energies (3 atoms, 108 k-points, bands at 1 k-point): 7 s on 16 vCPUs (AMD EPYC).", "r²SCAN single point, 2 runs (3 atoms): 5 s (196 k-points) and 6 s (700 k-points) on 4 vCPUs (AMD EPYC).", "r²SCAN single point with band energies, 2 runs (3 atoms, 196 k-points): 5 s (bands at 4 k-points) and 6 s (bands at 98 k-points) on 4 vCPUs (AMD EPYC).", "r²SCAN+SOC single point with band energies (3 atoms, 196 k-points, with a search for the band edges over many further k-points): 8 s on 4 vCPUs (AMD EPYC).", "Together these used 3.9 vCPU-minutes.", "Of these, the runs added for a study of the band edges with spin–orbit coupling (methods run: r²SCAN, r²SCAN+SOC) used 2.0 vCPU-minutes.", "A calculation may also rest on runs that weren't added for it."]}}